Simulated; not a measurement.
{"formula": "La2NbO5", "space_group": "I4/m", "property": "band gap", "method": {"name": "HSE06, without phonons or spin–orbit coupling, but for the values that name the coupling", "program": "dft", "known_error": "In our tests on 25 oxides of early transition metals to which it gave 2 to 4 eV, HSE06 missed the measured gap, mostly an edge of absorption, by 0.4 eV on average, and was usually too wide."}, "notes": ["HSE06's band edges were sought on its k-mesh, at points where the ground state's bands lie at or near their edges, and where its own levels pointed to a narrower gap. So a place that symmetry doesn't fix is usually taken from those bands, and is only rough.", "Coordinates of k are in the reciprocal axes of the conventional cell."], "values": {"band_gap_eV": 2.48, "gap_type": "direct", "valence_top_at": "near k = (0, 0, 0.49)", "conduction_bottom_at": "near k = (0, 0, 0.49)", "least_direct_gap_eV": 2.48, "band_gap_with_spin_orbit_eV": 2.48}, "structure": {"cell": {"a": 8.995, "c": 6.176}, "sites": [["La", "8h", 0.1122, 0.3255, 0], ["Nb", "4e", 0, 0, 0.2749], ["O", "4d", 0, 0.5, 0.25], ["O", "16i", 0.0935, 0.8096, 0.227]], "relaxed_in": "r²SCAN", "starting_structure": "a calculated one from the Open Quantum Materials Database"}, "ground_state": {"method": "r²SCAN", "program": "dft", "energy_above_hull_meV_per_atom": 96, "band_gap_eV": 2.0, "magnetic_order": "none"}, "notes_on_the_results": {"notes": ["The valence bands are as high at the zone-boundary point k = (0.5, 0.5, 0.5), to within 0.01 eV.", "Spin–orbit coupling doesn't change the gap in r²SCAN on this structure, and so is taken not to change HSE06's."]}, "run_times": {"this_property": ["HSE06 single point with band energies (16 atoms, 45 k-points, bands at 5 k-points): 27 s on 16 vCPUs (AMD EPYC).", "r²SCAN+SOC single point with band energies (16 atoms, 45 k-points, with a search for the band edges over many further k-points): 18 s on 16 vCPUs (AMD EPYC).", "Together these used 12 vCPU-minutes.", "Of these, the runs added for a study of the band edges with spin–orbit coupling (methods run: r²SCAN+SOC) used 4.8 vCPU-minutes.", "A calculation may also rest on runs that weren't added for it."]}}